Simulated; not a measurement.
{"formula": "Zn2SnTe4", "space_group": "P-42m", "property": "Mössbauer parameters", "of": {"nucleus": "119Sn"}, "method": {"name": "r²SCAN+rVV10", "program": "dft", "known_error": "In our tests its isomer shifts missed 27 measured ones by 0.12 mm/s on average, and its splittings were typically a quarter off, and too large for tin(II)."}, "notes": ["The parameters are for atoms at rest. Velocities are for the γ ray of 23.87 keV. The splitting has the sign of eQVzz, for the excited level's tabulated quadrupole moment Q of −132 mb (Stone, IAEA, INDC(NDS)-0833, 2021).", "The isomer shift is against CaSnO₃ or SnO₂, from the density at the nucleus by a straight line that is fitted to the measured shifts of 27 sites. How well it ranks similar crystals hasn't been tested.", "Spin–orbit coupling is left out, which can move the gradients at and beside Sn and Te. In our tests it moved some heavy elements' by next to nothing, and Bi's in Bi₂Se₃ by over half."], "caution": "The crystal's structure or ground state is in some doubt; see the notes after the results.", "values": {"sites": {"Sn": {"isomer_shift_mm_per_s": 1.89, "quadrupole_splitting_mm_per_s": 0.01, "Vzz_1e21_V_per_m2": -0.152, "asymmetry": 0, "Vzz_axis": "along c"}}}, "structure": {"cell": {"a": 6.055, "c": 6.008}, "sites": [["Zn", "2e", 0.5, 0, 0], ["Sn", "1b", 0.5, 0.5, 0.5], ["Te", "4n", 0.2241, 0.2241, 0.257]], "relaxed_in": "r²SCAN+rVV10", "starting_structure": "a calculated one from the Alexandria database"}, "ground_state": {"method": "r²SCAN+rVV10", "program": "dft", "energy_above_hull_meV_per_atom": 30, "magnetic_order": "none"}, "notes_on_the_results": {"notes": ["By Löwdin's projections, Sn's valence shell holds 1.39 s and 2.25 p electrons, of which the p orbital along the axis of Vzz holds 0.77 electrons, and the two across it 0.74 each on average. These counts move charge from anions to cations, so they compare only between sites with like neighbours, and to about 0.03 electron. In our tests an imbalance of under 0.2 electron followed the gradient poorly. In a few test crystals an s electron was worth about +3.6 mm/s of shift, and a p electron −0.4.", "The remaining notes are on the crystal's structure and ground state.", "The ground state's bands, in r²SCAN+rVV10, touch or overlap only slightly, and that functional can close a real gap."]}, "run_times": {"this_property": ["r²SCAN+rVV10 single point with electric field gradients, 2 runs (7 atoms): 15 s (864 k-points) and 25 s (1,764 k-points) on 16 vCPUs (AMD EPYC).", "r²SCAN+rVV10 single point (7 atoms, 392 k-points): 27 s on 4 vCPUs (AMD EPYC).", "Together these used 12 vCPU-minutes."]}}